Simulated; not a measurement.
{"film": "amorphous InGaZnO₄ of low density (5.24 g/cm³)", "defect": "one added H", "method": "Plane-wave PAW DFT in VASP 6.6.1, with the potentials In_d, Ga_d_GW, Zn, O and H, at 450 eV, in a periodic amorphous cell of about 72 metal atoms, made self-consistent at the one k-point (¼, ¼, ¼). Each run begins with a rough one in PBEsol, which in a charged cell gives a BRMIX warning, as it starts from neutral atoms. Every run is a single point at a structure that r²SCAN relaxed in our DFT code, in a cell that a learned potential had quenched. A defect's structure is a minimum from a search about one site. It needn't be the lowest there, nor its charge the stable one. The cell has one defect for about 100 O, and a uniform background cancels any charge. Its O are matched to the perfect film's by the least movement, which also names any vacant site, and a distance from the defect is from the nearest of that site and its H. r²SCAN and LAK are meta-GGAs, and HSE06 is a screened hybrid. A shift is a core electron's binding energy, as XPS sees it, less its element's mean in the perfect cell. An initial-state shift has no hole, and is that of the depth of r²SCAN's 1s level, for the metals too. A shift with the hole comes from the cost in total energy of taking an electron from one atom's O 1s, In 3d, Ga 2p or Zn 2p shell and out of the cell, while the valence electrons relax, without spin, and the atoms and the other core electrons are held. That cost less the 1s level's depth is set against its mean over eight O, or two atoms of that metal, drawn at random from the perfect cell, and the difference is added to the initial-state shift. A defect's cell is aligned with the perfect one on the levels of the half of the atoms that lie furthest from the defect. The atoms described are any hydroxyl's O, the nearest metal to any H on metal and, where electrons are trapped, the nearby metal or pair of metals whose spheres gain most s electrons in r²SCAN. Beside an H, those must also match the metals that hold the electrons in our DFT code. If that leaves no O or no metal, the most changed one is added, which is that within 4 Å whose 1s level the defect moves most, up or down. In, Ga and Zn count as bonded to O within 2.65, 2.35 and 2.5 Å, and to H within 2.45, 2.2 and 2.25, and H to O within 1.3.", "film's_making": "The film is modelled by 8 cubic, periodic and stoichiometric cells of 168 atoms, with no surface and no hydrogen of their own. A learned potential cooled each from a melt, at 10 K/ps from 1,900 to 700 K, in a swollen box that it then released, which left it less dense, with wider voids. r²SCAN relaxed the cells to zero pressure, though a cube keeps a shear stress of about 1 GPa, and aged them: it put a vacancy (neutral, and +2) or a proton at each O, or a hydride beside each metal atom, relaxed, undid that and relaxed again, and kept any form that was over 0.04 eV lower with no O–O or metal–metal bond. A wider search can still find lower ones. A sputtered or ALD film isn't made so, and its structure may differ.", "known_errors": "An initial-state shift can have the wrong sign beside a defect: in our first 450 or so defects, r²SCAN's hole added 0.4 to 1.0 eV at a hydroxyl, and took 0.3 to 1.0 eV from a metal with trapped electrons, 0.2 ± 0.1 from a hydride's metal and 0.1 ± 0.2 from an O beside a vacancy. Beside a charged defect that was alone, with no free carriers, the shifts would be roughly 0.2 eV higher for each positive charge and lower for each negative one, which can be 100% of them, and that isn't added. The few drawn atoms leave the zero of the shifts with a hole unsure by about 0.04 eV, or 8% of a shift of 0.5 eV. In five defects' cells, a cutoff of 600 eV or four k-points moved r²SCAN's shifts by at most 0.01 eV, or 2% of their mean size. Between gases, such shifts were within about 5% of those of PySCF with all electrons, though each metal had only two or three gases. No larger cell was tried, and no second code has repeated a film.", "lab_check": "Against hydroxyls' measured O 1s shifts in eight crystalline hydroxides and oxyhydroxides, r²SCAN's were 14% (0.16 eV) off on average, mostly too small, which passes our bar of 25%. LAK's and HSE06's were 12% off. In amorphous InGaZnO₄, ZnGa₂O₄ and ZnAl₂O₄, seven separations of O 1s from a metal's line, less the same in that metal's own oxide, were 92% (0.23 eV) off in r²SCAN, which misses that bar, though the sources themselves scatter by 0.1 to 0.3 eV. The shifts of metal–metal bonds in GaSe and InSe had the right sign and were 33% too small, but are too few for a test. No shift at a vacancy or a hydride was checked.", "series": "XPS shifts: added H atoms in amorphous InGaZnO₄ of low density (5.24 g/cm³)", "cell": {"name": "cell 8, site 117", "atoms_with_no_defect": "In24 Ga24 Zn24 O96", "side_Å": 13.34, "film's_density_g/cm³": 5.24}, "charge": "+1", "hydrogen_is": "a hydroxyl", "atoms_within_4_Å_of_the_defect_or_described_below,_by_their_numbers_in_this_cell,_xyz_in_Å": "H 168: 0.00 0.00 0.00; O 135: -0.54 -0.41 -0.69; Zn 62: 0.52 -1.04 -2.39; Zn 67: -1.98 0.58 -1.74; Zn 65: -1.94 -1.88 -0.20; O 130: 2.01 -0.35 2.04; O 157: -0.77 -0.98 2.95; O 107: -2.52 1.33 1.48; Zn 58: -2.46 -0.29 2.45; O 117: 2.00 -0.08 -2.91; O 133: -1.13 -3.17 1.07; O 154: -2.55 -1.46 -2.02; O 142: -1.14 1.57 -3.10; O 77: -0.34 -2.71 -2.61; In 21: 0.81 0.09 3.75; O 149: -3.55 -1.24 0.95; In 1: -1.42 2.92 2.13; O 120: 0.61 3.16 2.18; Ga 31: 3.05 1.19 2.19; Ga 24: -0.50 -2.77 2.76; O 86: 1.02 3.16 -2.15; Zn 59: 1.81 1.75 -3.07", "about_this_form": ["A wider search in r²SCAN has since found a lower form at this site and charge."], "atoms": [{"line": "O 1s of atom 135", "is": "a hydroxyl's O", "neighbours_(and_how_many_O_each_metal_has)": "Zn at 2.03 Å (4 O), Zn at 2.08 Å (4 O), Zn at 2.10 Å (4 O); H at 0.966 Å", "from_the_defect_Å": 0.97, "in_the_perfect_film": "Zn at 1.87 Å (3 O), Zn at 1.92 Å (4 O), Zn at 1.92 Å (4 O)", "moved_from_there_Å": 0.28, "initial-state_shift_in_r²SCAN_eV": 1.05, "of_which_the_change_from_the_perfect_film_eV": 1.72, "shift_with_the_hole_eV": {"r²SCAN": 1.88, "LAK": 1.97, "HSE06": 1.89}}, {"line": "Zn 2p of atom 59", "is": "the most changed metal within 4 Å", "neighbours": "O at 1.85, 1.85 and 2.06 Å; nearest metal Zn at 3.15 Å", "from_the_defect_Å": 3.97, "in_the_perfect_film": "O at 1.89, 1.91, 2.00 and 2.31 Å; nearest metal In at 3.05 Å", "moved_from_there_Å": 0.52, "initial-state_shift_in_r²SCAN_eV": 0.48, "of_which_the_change_from_the_perfect_film_eV": 0.6, "shift_with_the_hole_eV": {"r²SCAN": 0.37, "LAK": 0.33, "HSE06": 0.4}}], "other_atoms_within_4_Å": {"columns": "the atom (and its neighbours), its distance from the defect in Å, its initial-state shift in r²SCAN, and the change in that from the perfect film, in eV", "rows": ["Zn 62 (4 O, was 3 O) 2.66 0.40 0.20", "Zn 67 (4 O) 2.70 0.33 0.33", "Zn 65 (4 O) 2.70 0.61 0.35", "O 130 (InGaZn) 2.88 -0.21 0.06", "O 157 (InGaZn) 3.20 0.03 0.11", "O 107 (In2Zn) 3.21 -0.04 0.18", "Zn 58 (4 O) 3.48 -0.01 0.10", "O 117 (InZn2) 3.53 -0.19 0.04", "O 133 (Ga2Zn) 3.53 0.56 0.22", "O 154 (Ga2Zn2) 3.57 -0.22 0.15", "O 142 (InZn2, was InZn3) 3.65 -0.38 -0.28", "O 77 (InGaZn) 3.78 -0.36 -0.13", "In 21 (5 O) 3.84 0.08 0.01", "O 149 (InGaZn2) 3.87 0.49 0.08", "In 1 (5 O) 3.89 -0.17 -0.02", "O 120 (In2Zn) 3.89 -0.55 0.05", "Ga 31 (4 O) 3.94 -0.17 -0.07", "Ga 24 (4 O) 3.94 0.23 0.06", "O 86 (In2Zn) 3.96 -0.63 0.21"]}, "initial-state_shifts_in_r²SCAN_of_the_cell's_95_O_other_than_a_hydroxyl's": {"mean_change_from_the_perfect_film_of_the_11_within_4_Å_eV": 0.06, "greatest_eV": {"here": 0.78, "at_the_same_sites_in_the_perfect_film": 0.76}, "number_over_+0.8_eV": {"here": 0, "at_the_same_sites_in_the_perfect_film": 0}}, "rough_addition_to_the_shifts_beside_the_defect_if_it_were_alone,_with_no_background_or_free_carriers,_as_a_point_charge_in_the_film's_calculated_static_permittivity_eV": 0.25, "mean_seconds_for_one_hole_on_16_vCPUs,_with_the_last_two_starting_from_r²SCAN's_orbitals": {"the start in PBEsol": 306, "r²SCAN": 635, "LAK": 712, "HSE06": 3146}, "run_times": ["r²SCAN ground state, with core levels and field gradients, in VASP, 2 runs (168 to 169 atoms): 573 to 605 s each on 16 vCPUs (AMD EPYC, Intel Xeon).", "single points with a core hole in r²SCAN, then LAK, then HSE06, in VASP, 2 runs (169 atoms): 4,085 to 5,518 s each on 16 vCPUs (AMD EPYC, Intel Xeon).", "LAK ground state, with core levels and field gradients, in VASP (169 atoms): 769 s on 16 vCPUs (AMD EPYC).", "HSE06 ground state, with core levels and field gradients, in VASP (169 atoms): 3,386 s on 16 vCPUs (AMD EPYC)."]}